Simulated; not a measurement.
{"formula": "Cs2NaGdI6", "space_group": "Fm-3m", "property": "Mössbauer parameters", "of": {"nucleus": "155Gd"}, "method": {"name": "r²SCAN+rVV10", "program": "dft", "known_error": "In our tests its isomer shifts missed 17 measured ones by 0.02 mm/s on average, of a range of 0.7."}, "notes": ["The parameters are for atoms at rest. Velocities are for the γ ray of 86.5 keV.", "The isomer shift is against a source in SmPd₃, from the density at the nucleus by a straight line that is fitted to the measured shifts of 17 sites. Thirteen of those sites are in closely related silicides, and none is in an oxide.", "The values leave out spin–orbit coupling.", "The remaining notes are on the crystal's structure and ground state.", "The gap of a halide in r²SCAN+rVV10 is typically 25 to 35% too narrow, by our tests.", "With spin–orbit coupling a gap in r²SCAN+rVV10 is usually too narrow, so it needn't be nearer the real one than the gap without.", "r²SCAN+rVV10 can choose the wrong magnetic order, or give one to a crystal that really has none."], "caution": "The crystal's structure or ground state is in some doubt; see the notes after the results.", "values": {"sites": {"Gd": {"isomer_shift_mm_per_s": 0.53, "quadrupole_coupling_mm_per_s": 0}}}, "structure": {"cell": {"a": 12.152}, "sites": [["Cs", "8c", 0.25, 0.25, 0.25], ["Na", "4a", 0, 0, 0], ["Gd", "4b", 0.5, 0.5, 0.5], ["I", "24e", 0.2517, 0, 0]], "relaxed_in": "r²SCAN+rVV10", "starting_structure": "a guess, made by putting other elements into another crystal's structure, and relaxing or resizing it with learned potentials"}, "ground_state": {"method": "r²SCAN+rVV10", "program": "dft", "energy_above_hull_meV_per_atom": 11, "magnetic_order": "ferromagnetic", "kind_of_order_is_decided_in_this_method": false}, "notes_on_the_results": {"notes": ["No hyperfine field is given, since in our tests at Eu and Gd its contact part was 3 to 8 times the whole measured field.", "The remaining notes are on the crystal's structure and ground state.", "The magnetic order is undecided, since the lowest states are too close to rank with confidence. The spins lie 8.6 Å or more apart and hardly couple, so they would be paramagnetic at all but the lowest temperatures."]}, "run_times": {"this_property": ["r²SCAN+rVV10 single point with electric field gradients (10 atoms, 108 k-points, spin-polarised): 82 s on 4 vCPUs (Intel Xeon)."]}}